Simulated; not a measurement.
{"series": "recombinative desorption, as the face changes (reaction: H* + H* → H₂(g); crystal: AlN; cover of the other sites: H)", "what_changes": "the face", "about": "These values are gathered from the members' own records, and the series may have further members that aren't given here. A pair of members is compared in the methods that have both. The methods disagree on it if two put it in opposite orders, each by more than any stated margin, and it's otherwise too close to tell if one is within that margin. Signs are counted likewise. A percentage is null where the mean size is within the margin. Agreement between methods doesn't show that they're right.", "quantities": [{"quantity": "the barrier from the lowest earlier minimum on the surface to the saddle, in eV", "methods_and_checks": ["Plane-wave PAW DFT on slabs in VASP 6.6.1, with no zero-point terms. A learned potential proposed the structures, r²SCAN+rVV10 converged them, and any other method is a single point on those. This sort of step missed our check against measurements. Against 6 measured barriers to the desorption of H₂ from Si, Ge and diamond, and of HCl and HBr from Ge, with zero-point terms added and the lowest of our mechanisms for each, r²SCAN+rVV10 was off by 0.33 eV on average (15% of their mean size), and too high in 4. On the same structures the error was 0.34 eV (15%) in HSE06-D3(BJ), 0.43 eV (19%) in rev-vdW-DF2, 0.49 eV (21%) in RPBE. Of 8 differences over 0.3 eV between those cases, r²SCAN+rVV10 had the right sign in 8, and was off by 0.63 eV (39%) on average. Most of the references rest on desorption peaks with an assumed prefactor, and are uncertain by about 15%. The largest misses, on diamond, are each for one mechanism. These checks, and any counts of repeated searches, are from calculations in our DFT code, another code. On our DFT code's structures for 81 cases, VASP's barriers and energies differed from that code's by a mean 0.016 eV in r²SCAN+rVV10 (1.4% of their mean size), by 0.009 eV or less in HSE06-D3(BJ) and RPBE (under 1%), and by 0.031 eV in rev-vdW-DF2 (3%). In the 38 quickest of 64 cases that were repeated whole, r²SCAN+rVV10's values differed by a median 0.013 eV (1%). But three of those searches ended with another path or site, and had values up to fourfold, or 1.5 eV, apart. RPBE has no dispersion term, so can put a state that dispersion binds, as it does a large adsorbed molecule, far too high. The methods' agreement is therefore also counted without it."], "members": [{"member": "(0001), at two neighbouring top atoms (Al–H and Al–H), with one top atom in four uncovered", "note": "Its own record lists a doubt.", "r²SCAN+rVV10": 2.25, "HSE06-D3(BJ)": 2.4, "rev-vdW-DF2": 2.16, "RPBE": 2.14}, {"member": "(0001)-2×2 with N adatoms, at an adatom and the nearest rest atom (N–H and Al–H)", "r²SCAN+rVV10": 2.96, "HSE06-D3(BJ)": 3.02, "rev-vdW-DF2": 2.8, "RPBE": 2.81}], "agreement": {"margin": 0.03, "all methods but RPBE": {"on_each_member's_sign": {"agree": 2, "disagree": 0}, "on_each_pair's_order": {"agree": 1, "disagree": 0}}, "all methods": {"on_each_member's_sign": {"agree": 2, "disagree": 0}, "on_each_pair's_order": {"agree": 1, "disagree": 0}}, "HSE06-D3(BJ) against r²SCAN+rVV10": {"on_each_member's_sign": {"agree": 2, "disagree": 0}, "on_each_pair's_order": {"agree": 1, "disagree": 0}, "mean_difference": 0.105, "mean_absolute_difference_as_percent_of_the_mean_size": 4.0, "mean_absolute_difference_in_changes_between_members_as_percent_of_their_mean_size": 12.7}, "rev-vdW-DF2 against r²SCAN+rVV10": {"on_each_member's_sign": {"agree": 2, "disagree": 0}, "on_each_pair's_order": {"agree": 1, "disagree": 0}, "mean_difference": -0.125, "mean_absolute_difference_as_percent_of_the_mean_size": 4.8, "mean_absolute_difference_in_changes_between_members_as_percent_of_their_mean_size": 9.9}, "RPBE against r²SCAN+rVV10": {"on_each_member's_sign": {"agree": 2, "disagree": 0}, "on_each_pair's_order": {"agree": 1, "disagree": 0}, "mean_difference": -0.13, "mean_absolute_difference_as_percent_of_the_mean_size": 5.0, "mean_absolute_difference_in_changes_between_members_as_percent_of_their_mean_size": 5.6}}}, {"quantity": "the largest rise on the whole way from the reactants to the products, any desorption included, in eV", "methods_and_checks": ["Plane-wave PAW DFT on slabs in VASP 6.6.1, with no zero-point terms. A learned potential proposed the structures, r²SCAN+rVV10 converged them, and any other method is a single point on those. This sort of step missed our check against measurements. Against 6 measured barriers to the desorption of H₂ from Si, Ge and diamond, and of HCl and HBr from Ge, with zero-point terms added and the lowest of our mechanisms for each, r²SCAN+rVV10 was off by 0.33 eV on average (15% of their mean size), and too high in 4. On the same structures the error was 0.34 eV (15%) in HSE06-D3(BJ), 0.43 eV (19%) in rev-vdW-DF2, 0.49 eV (21%) in RPBE. Of 8 differences over 0.3 eV between those cases, r²SCAN+rVV10 had the right sign in 8, and was off by 0.63 eV (39%) on average. Most of the references rest on desorption peaks with an assumed prefactor, and are uncertain by about 15%. The largest misses, on diamond, are each for one mechanism. These checks, and any counts of repeated searches, are from calculations in our DFT code, another code. On our DFT code's structures for 81 cases, VASP's barriers and energies differed from that code's by a mean 0.016 eV in r²SCAN+rVV10 (1.4% of their mean size), by 0.009 eV or less in HSE06-D3(BJ) and RPBE (under 1%), and by 0.031 eV in rev-vdW-DF2 (3%). In the 38 quickest of 64 cases that were repeated whole, r²SCAN+rVV10's values differed by a median 0.013 eV (1%). But three of those searches ended with another path or site, and had values up to fourfold, or 1.5 eV, apart. RPBE has no dispersion term, so can put a state that dispersion binds, as it does a large adsorbed molecule, far too high. The methods' agreement is therefore also counted without it."], "members": [{"member": "(0001), at two neighbouring top atoms (Al–H and Al–H), with one top atom in four uncovered", "note": "Its own record lists a doubt.", "r²SCAN+rVV10": 2.64, "HSE06-D3(BJ)": 2.83, "rev-vdW-DF2": 2.44, "RPBE": 2.21}, {"member": "(0001)-2×2 with N adatoms, at an adatom and the nearest rest atom (N–H and Al–H)", "r²SCAN+rVV10": 2.96, "HSE06-D3(BJ)": 3.02, "rev-vdW-DF2": 2.8, "RPBE": 2.81}], "agreement": {"margin": 0.03, "all methods but RPBE": {"on_each_member's_sign": {"agree": 2, "disagree": 0}, "on_each_pair's_order": {"agree": 1, "disagree": 0}}, "all methods": {"on_each_member's_sign": {"agree": 2, "disagree": 0}, "on_each_pair's_order": {"agree": 1, "disagree": 0}}, "HSE06-D3(BJ) against r²SCAN+rVV10": {"on_each_member's_sign": {"agree": 2, "disagree": 0}, "on_each_pair's_order": {"agree": 1, "disagree": 0}, "mean_difference": 0.125, "mean_absolute_difference_as_percent_of_the_mean_size": 4.5, "mean_absolute_difference_in_changes_between_members_as_percent_of_their_mean_size": 40.6}, "rev-vdW-DF2 against r²SCAN+rVV10": {"on_each_member's_sign": {"agree": 2, "disagree": 0}, "on_each_pair's_order": {"agree": 1, "disagree": 0}, "mean_difference": -0.18, "mean_absolute_difference_as_percent_of_the_mean_size": 6.4, "mean_absolute_difference_in_changes_between_members_as_percent_of_their_mean_size": 12.5}, "RPBE against r²SCAN+rVV10": {"on_each_member's_sign": {"agree": 2, "disagree": 0}, "on_each_pair's_order": {"agree": 1, "disagree": 0}, "mean_difference": -0.29, "mean_absolute_difference_as_percent_of_the_mean_size": 10.4, "mean_absolute_difference_in_changes_between_members_as_percent_of_their_mean_size": 87.5}}}, {"quantity": "the reaction energy, in eV", "methods_and_checks": ["Plane-wave PAW DFT on slabs in VASP 6.6.1, with no zero-point terms. A learned potential proposed the structures, r²SCAN+rVV10 converged them, and any other method is a single point on those. This sort of step missed our check against measurements. Against 6 measured barriers to the desorption of H₂ from Si, Ge and diamond, and of HCl and HBr from Ge, with zero-point terms added and the lowest of our mechanisms for each, r²SCAN+rVV10 was off by 0.33 eV on average (15% of their mean size), and too high in 4. On the same structures the error was 0.34 eV (15%) in HSE06-D3(BJ), 0.43 eV (19%) in rev-vdW-DF2, 0.49 eV (21%) in RPBE. Of 8 differences over 0.3 eV between those cases, r²SCAN+rVV10 had the right sign in 8, and was off by 0.63 eV (39%) on average. Most of the references rest on desorption peaks with an assumed prefactor, and are uncertain by about 15%. The largest misses, on diamond, are each for one mechanism. These checks, and any counts of repeated searches, are from calculations in our DFT code, another code. On our DFT code's structures for 81 cases, VASP's barriers and energies differed from that code's by a mean 0.016 eV in r²SCAN+rVV10 (1.4% of their mean size), by 0.009 eV or less in HSE06-D3(BJ) and RPBE (under 1%), and by 0.031 eV in rev-vdW-DF2 (3%). In the 38 quickest of 64 cases that were repeated whole, r²SCAN+rVV10's values differed by a median 0.013 eV (1%). But three of those searches ended with another path or site, and had values up to fourfold, or 1.5 eV, apart. RPBE has no dispersion term, so can put a state that dispersion binds, as it does a large adsorbed molecule, far too high. The methods' agreement is therefore also counted without it."], "members": [{"member": "(0001), at two neighbouring top atoms (Al–H and Al–H), with one top atom in four uncovered", "note": "Its own record lists a doubt.", "r²SCAN+rVV10": 2.64, "HSE06-D3(BJ)": 2.83, "rev-vdW-DF2": 2.44, "RPBE": 2.21}, {"member": "(0001)-2×2 with N adatoms, at an adatom and the nearest rest atom (N–H and Al–H)", "r²SCAN+rVV10": 2.95, "HSE06-D3(BJ)": 3.02, "rev-vdW-DF2": 2.78, "RPBE": 2.58}], "agreement": {"margin": 0.03, "all methods but RPBE": {"on_each_member's_sign": {"agree": 2, "disagree": 0}, "on_each_pair's_order": {"agree": 1, "disagree": 0}}, "all methods": {"on_each_member's_sign": {"agree": 2, "disagree": 0}, "on_each_pair's_order": {"agree": 1, "disagree": 0}}, "HSE06-D3(BJ) against r²SCAN+rVV10": {"on_each_member's_sign": {"agree": 2, "disagree": 0}, "on_each_pair's_order": {"agree": 1, "disagree": 0}, "mean_difference": 0.13, "mean_absolute_difference_as_percent_of_the_mean_size": 4.7, "mean_absolute_difference_in_changes_between_members_as_percent_of_their_mean_size": 38.7}, "rev-vdW-DF2 against r²SCAN+rVV10": {"on_each_member's_sign": {"agree": 2, "disagree": 0}, "on_each_pair's_order": {"agree": 1, "disagree": 0}, "mean_difference": -0.185, "mean_absolute_difference_as_percent_of_the_mean_size": 6.6, "mean_absolute_difference_in_changes_between_members_as_percent_of_their_mean_size": 9.7}, "RPBE against r²SCAN+rVV10": {"on_each_member's_sign": {"agree": 2, "disagree": 0}, "on_each_pair's_order": {"agree": 1, "disagree": 0}, "mean_difference": -0.4, "mean_absolute_difference_as_percent_of_the_mean_size": 14.3, "mean_absolute_difference_in_changes_between_members_as_percent_of_their_mean_size": 19.4}}}]}